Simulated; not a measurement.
{"material": "amorphous Si₅₁C₂₅H₁₉O₅ at 1.943 g/cm³", "family": "covalent amorphous films", "design": {"base": "Si", "second": "O", "second_percent": 5, "third": "H", "third_percent": 19, "fourth": "C", "fourth_percent": 25, "packing": 82}, "nominal_atomic_percent": {"C": 25.0, "H": 19.0, "O": 5.0, "Si": 51.0}, "method": "One cell of this glass, which learned potentials quenched from the melt and DFT then relaxed. One cell's values scatter about the glass's. Springs hindered gas molecules from forming while it was hot, and O from bonding to C or H. The density is an input. So fast a quench leaves far more dangling bonds than a real film has, and the composition may really crystallise or unmix. VASP then calculated the cells in r²SCAN+rVV10 at one k-point, without spin. A cell counts as relaxed if no force is over 0.15 eV/Å. A learned potential proposes how the ions follow a strain or a field, and directions in which it slides are pinned. That can leave one cell's modulus a fifth too high. The moduli are Voigt's averages, an upper bound. Neighbours are counted within 0.4 Å of the sum of their covalent radii but not across four-membered rings, and their means are over the atoms other than hydrogen. The mean bond length averages each kind of bond's median, and leaves out bonds to hydrogen. The formation energy is from the elements' crystals and molecules, whose runs had their own cutoff and k-meshes, with no correction. The electrons' responses are plain r²SCAN's. The spectrum is of independent electrons on a finer mesh, with the empty bands raised by HSE06's shift. The index is at 633 nm, from ε∞ in a finite field, with that spectrum's dispersion. A defect's absorption can pull a cell's index below √ε∞.", "check_against_measurements": {"summary": "Against measurements on deposited films, at their measured densities, this method's mean error, and its root-mean-square error in a change, were: Young's modulus 15% high and 31% (9 cases, and 4 with no value); index 31% high and 76% (10 cases, and 7 with no value); dielectric constant κ 4% low and 23% (13 cases, and 1 with no value). Over amorphous materials of all sorts, they were 1% high and 2% for 50 bond lengths, and 1% high and 13% for 53 coordination numbers. The index did no better than predicting no change. No formation energy or thermal conductivity was compared.", "properties": {"Young's modulus": {"bar": "missed, with an error in a change of 31%, against a bar of 22% and 143% for predicting no change", "least_change_taken_as_resolved": "37%"}, "dielectric constant κ": {"bar": "missed, with an error in a change of 23%, against a bar of 15% and 40% for predicting no change", "least_change_taken_as_resolved": "27%"}, "mean bond length": {"bar": "missed, with an error in a change of 2.7% among films, against a bar of 2% and 22% for predicting no change", "least_change_taken_as_resolved": "4%"}, "mean coordination number": {"bar": "missed, with an error in a change of 13% (15% among films), against a bar of 10% and 69% for predicting no change", "least_change_taken_as_resolved": "17%"}}, "failed": {"refractive index": "an error in a change of 76%, against a bar of 3.5% and 18% for predicting no change"}}, "atoms_in_the_cell": {"C": 29, "H": 22, "O": 6, "Si": 60}, "density_g_per_cm3": 1.943, "youngs_modulus_gpa": 77.279, "mean_coordination": 3.811, "mean_bond_length_angstrom": 2.009, "formation_energy_ev_per_atom": -0.042, "pressure_gpa": -3.208, "bulk_modulus_gpa": 41.059, "shear_modulus_gpa": 32.571, "failures": [], "structure_from_the_learned_potential": {"cubic_cell_side_angstrom": 12.251, "positions_angstrom": {"C": [[2.765, 3.364, 11.124], [11.561, 1.668, 6.55], [10.356, 2.126, 9.358], [2.044, 0.84, 7.696], [0.354, 10.701, 0.323], [2.046, 9.53, 2.566], [0.869, 3.491, 8.663], [11.298, 8.396, 2.419], [1.235, 4.892, 4.49], [11.663, 11.669, 8.697], [2.18, 0.431, 1.868], [8.702, 11.528, 9.007], [10.508, 9.523, 5.165], [11.952, 4.104, 11.531], [10.905, 4.62, 2.437], [0.623, 11.214, 5.981], [11.572, 1.564, 1.226], [0.156, 7.58, 11.718], [0.673, 1.15, 10.703], [2.841, 11.803, 4.583], [11.996, 11.389, 3.146], [1.556, 3.612, 1.736], [1.248, 6.533, 2.349], [0.737, 1.759, 4.022], [10.711, 6.405, 4.945], [0.944, 8.009, 4.995], [10.112, 12.035, 11.362], [10.551, 4.453, 7.472], [3.438, 2.663, 3.95]], "H": [[6.898, 8.338, 9.937], [10.167, 9.234, 0.035], [4.398, 8.753, 1.119], [5.339, 1.904, 5.804], [7.622, 2.061, 9.434], [8.964, 2.298, 6.99], [1.71, 7.834, 9.408], [4.648, 10.031, 3.426], [1.943, 11.238, 9.61], [5.914, 11.399, 1.845], [5.788, 4.232, 8.214], [8.338, 7.815, 5.073], [8.205, 6.474, 0.954], [9.003, 6.744, 2.834], [9.664, 7.755, 7.055], [5.076, 6.397, 7.33], [5.453, 2.912, 11.399], [4.719, 5.212, 11.497], [6.591, 5.835, 11.575], [6.016, 3.662, 4.286], [4.8, 1.0, 8.509], [3.203, 10.656, 7.146]], "O": [[4.357, 4.241, 6.142], [3.394, 4.977, 8.568], [2.13, 5.672, 12.088], [4.376, 3.704, 1.292], [0.011, 9.008, 7.456], [0.547, 6.034, 7.086]], "Si": [[3.265, 0.1, 0.337], [9.803, 4.981, 5.817], [9.906, 3.562, 3.825], [10.702, 9.99, 3.356], [9.734, 7.883, 5.57], [0.508, 4.849, 2.743], [8.729, 2.981, 9.826], [8.441, 1.642, 3.271], [9.314, 9.764, 8.4], [12.147, 5.083, 8.267], [2.368, 11.683, 6.47], [10.19, 0.256, 9.569], [11.524, 8.944, 0.547], [8.663, 12.111, 0.334], [7.603, 11.202, 7.453], [11.491, 12.067, 6.88], [11.645, 9.776, 8.791], [0.307, 6.285, 5.469], [0.972, 1.864, 2.116], [0.042, 9.429, 5.868], [3.276, 3.89, 2.51], [8.556, 3.388, 12.178], [8.63, 10.795, 10.74], [1.12, 11.064, 1.965], [1.77, 3.078, 4.921], [1.047, 2.331, 7.099], [8.854, 11.427, 2.576], [8.899, 4.964, 8.333], [0.806, 8.169, 3.12], [0.895, 8.677, 10.329], [1.589, 7.011, 0.59], [2.024, 10.305, 11.7], [2.539, 1.519, 10.959], [7.42, 1.682, 1.139], [11.809, 0.183, 12.037], [7.994, 5.634, 12.0], [3.485, 0.809, 3.295], [9.623, 10.848, 6.206], [11.643, 5.939, 10.696], [10.453, 6.531, 3.013], [12.027, 2.733, 10.101], [0.934, 12.119, 4.388], [2.683, 3.655, 9.252], [4.698, 4.994, 7.563], [4.395, 3.834, 11.884], [3.428, 1.519, 8.752], [4.877, 3.1, 5.054], [9.345, 6.382, 10.253], [2.916, 8.858, 1.019], [2.86, 7.911, 5.171], [2.648, 5.966, 3.59], [11.277, 1.921, 4.684], [1.497, 4.155, 12.184], [10.786, 0.542, 2.662], [10.826, 3.428, 0.771], [3.255, 10.009, 3.945], [1.046, 0.089, 9.167], [5.284, 0.479, 1.603], [10.315, 2.605, 7.55], [8.377, 8.5, 10.064]]}}, "structure_relaxed_by_dft": {"cubic_cell_side_angstrom": 12.251, "positions_angstrom": {"C": [[2.775, 3.382, 11.118], [11.548, 1.635, 6.538], [10.366, 2.123, 9.356], [2.054, 0.837, 7.694], [0.338, 10.703, 0.324], [2.026, 9.516, 2.569], [0.871, 3.48, 8.651], [11.275, 8.399, 2.4], [1.229, 4.89, 4.485], [11.695, 11.657, 8.727], [2.178, 0.417, 1.873], [8.724, 11.526, 8.999], [10.512, 9.51, 5.178], [11.945, 4.108, 11.52], [10.875, 4.622, 2.434], [0.619, 11.202, 5.99], [11.565, 1.57, 1.229], [0.163, 7.591, 11.699], [0.692, 1.154, 10.712], [2.832, 11.786, 4.592], [11.984, 11.379, 3.164], [1.55, 3.609, 1.728], [1.213, 6.53, 2.336], [0.75, 1.752, 4.018], [10.707, 6.397, 4.945], [0.936, 8.006, 4.999], [10.108, 12.052, 11.377], [10.561, 4.431, 7.468], [3.445, 2.659, 3.944]], "H": [[6.899, 8.27, 9.886], [10.157, 9.226, 12.241], [4.391, 8.718, 1.147], [5.407, 1.915, 5.753], [7.616, 2.006, 9.448], [8.95, 2.278, 7.016], [1.779, 7.864, 9.42], [4.627, 10.06, 3.401], [2.021, 11.273, 9.615], [5.943, 11.392, 1.834], [5.784, 4.227, 8.232], [8.333, 7.788, 5.187], [8.31, 6.492, 0.914], [8.971, 6.744, 2.86], [9.764, 7.746, 7.106], [5.052, 6.371, 7.279], [5.48, 2.995, 11.377], [4.702, 5.275, 11.546], [6.599, 5.883, 11.62], [5.995, 3.767, 4.303], [4.82, 1.055, 8.493], [3.185, 10.632, 7.181]], "O": [[4.31, 4.191, 6.173], [3.392, 4.998, 8.588], [2.133, 5.676, 12.078], [4.372, 3.71, 1.291], [0.023, 9.015, 7.47], [0.539, 6.029, 7.082]], "Si": [[3.261, 0.101, 0.325], [9.782, 4.976, 5.834], [9.883, 3.564, 3.844], [10.693, 9.977, 3.374], [9.754, 7.873, 5.614], [0.487, 4.838, 2.747], [8.711, 2.956, 9.814], [8.387, 1.555, 3.292], [9.342, 9.795, 8.358], [12.152, 5.062, 8.254], [2.365, 11.665, 6.489], [10.212, 0.255, 9.574], [11.513, 8.949, 0.531], [8.633, 12.106, 0.337], [7.558, 11.308, 7.518], [11.482, 12.039, 6.915], [11.659, 9.775, 8.81], [0.297, 6.278, 5.465], [0.976, 1.86, 2.107], [0.042, 9.42, 5.877], [3.267, 3.886, 2.504], [8.547, 3.384, 12.161], [8.658, 10.804, 10.751], [1.095, 11.058, 1.971], [1.776, 3.075, 4.912], [1.044, 2.312, 7.089], [8.875, 11.443, 2.585], [8.875, 4.934, 8.307], [0.771, 8.158, 3.119], [0.94, 8.697, 10.331], [1.587, 7.011, 0.577], [2.035, 10.322, 11.705], [2.556, 1.532, 10.962], [7.385, 1.688, 1.13], [11.814, 0.191, 12.035], [8.017, 5.646, 11.98], [3.481, 0.801, 3.299], [9.591, 10.83, 6.217], [11.63, 5.946, 10.673], [10.434, 6.547, 3.005], [12.04, 2.725, 10.094], [0.935, 12.109, 4.405], [2.664, 3.675, 9.246], [4.686, 4.975, 7.568], [4.394, 3.878, 11.884], [3.438, 1.54, 8.745], [4.881, 3.117, 5.048], [9.336, 6.382, 10.197], [2.915, 8.855, 1.017], [2.865, 7.912, 5.111], [2.643, 5.952, 3.573], [11.281, 1.92, 4.664], [1.491, 4.159, 12.176], [10.815, 0.563, 2.686], [10.818, 3.424, 0.757], [3.242, 9.999, 3.939], [1.07, 0.092, 9.183], [5.28, 0.462, 1.609], [10.321, 2.582, 7.545], [8.374, 8.506, 9.978]]}}, "run_times": ["melt and quenches on learned NEPs in LAMMPS, and an anneal on PET-MAD-S 1.6, 6 runs (115 to 117 atoms): 4,020 to 9,848 s each on 4 vCPUs (AMD EPYC, Intel Xeon).", "r²SCAN+rVV10 relaxation in VASP, 6 runs (115 to 117 atoms): 718 to 2,628 s each on 16 vCPUs (AMD EPYC).", "r²SCAN response to a field in VASP, 3 runs (115 to 116 atoms): 2,750 to 3,285 s each on 16 vCPUs (AMD EPYC).", "r²SCAN response to a field in VASP (again, by damped steps, as the Born charges had missed their sum rule), 2 runs (115 to 116 atoms): 4,584 to 5,386 s each on 16 vCPUs (AMD EPYC, Intel Xeon).", "r²SCAN+rVV10 force constants in VASP, 2 runs (115 to 116 atoms): 695 to 1,453 s each on 16 vCPUs (AMD EPYC).", "r²SCAN+rVV10 elastic constants in VASP, 6 runs (115 to 117 atoms): 1,478 to 4,013 s each on 16 vCPUs (AMD EPYC).", "HSE06 levels in VASP, 4 runs (115 to 116 atoms): 114 to 216 s each on 16 vCPUs (AMD EPYC).", "r²SCAN optical spectrum in VASP, 4 runs (115 to 116 atoms): 458 to 956 s each on 16 vCPUs (AMD EPYC).", "r²SCAN response to a field in VASP (again, by damped steps, as the Born charges had missed their sum rule), with no result: 7,881 s on 16 vCPUs (AMD EPYC).", "r²SCAN response to a field in VASP, with no result: 160 s on 16 vCPUs (AMD EPYC)."]}